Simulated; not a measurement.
{"pair": "Ne–Tl", "atomic_numbers": [10, 81], "series": ["Short-range repulsion between Ne and another atom", "Short-range repulsion between Tl and another atom"], "about": "The energy of two neutral atoms as they're pushed together, over that of the separate atoms in the same method. It sets how an ion scatters and slows in plasma etching, sputtering and implantation. Each value is that of the lowest electronic state found with the nuclei at rest. A real collision can be too fast to stay in that state, and can eject electrons, and in a solid the neighbours change the last few eV.", "method": "All-electron calculations in PySCF, spin-unrestricted, with scalar relativity (spin-free X2C), Gaussian nuclei, density fitting and no spin–orbit coupling. The basis is Dyall's uncontracted all-electron triple-zeta one, to which we added even-tempered diffuse functions, and d and f functions in its gaps. It has no counterpoise correction. Of the functionals, r²SCAN is the main one, and only ωB97M-V has a term for dispersion.", "search": "At each distance r²SCAN searched the spins and the numbers of filled σ, π, δ and φ orbitals, in the like double-zeta basis, with real orbitals and the symmetry C2v. It moved one electron at a time, tried the neighbouring distances' configurations and orbitals, and tried opposite spins on the two atoms. The other methods ranked up to twelve of its configurations within 2 eV of its lowest, in that basis. Its own lowest few and each of theirs were then run in the triple-zeta basis, where each method gives its lowest. They all start from r²SCAN's orbitals, so they can miss a state that it puts higher or lacks, as where Hartree–Fock would part the two spins further, or slide into another of the same symmetry. No solution's stability was tested, so one may be a saddle point, and too high. For each free atom, up to eight within 2 eV were run in every method. A d-block atom was also run from every high-spin filling of its s and d orbitals, and of their hybrids. Under about 100 eV, Hartree–Fock then made a like search of its own for the pair, and gives the lower of its two results. MP2 and CCSD(T) weren't run on that search's states.", "correlated_methods": "CCSD(T) is unrestricted MP2 in the triple-zeta basis, plus the difference between CCSD(T) and MP2 in the double-zeta one, without its highest empty orbitals. For the pair it's the lowest over the configurations that are lowest in r²SCAN, ωB97M-V or MP2. A run with an amplitude over 0.6 has broken down, and isn't counted, for the pair or for an atom. CCSD(T) also needs the same Hartree–Fock determinant in both bases. So under 100 eV it isn't given where a jump in the difference between their MP2 correlation energies suggests otherwise, as at about 0.2% of points. MP2 and CCSD(T) correlate the outer 21 of the 91 electrons, and are given only at distances where a gap still lies between those and the rest. In MP2 tests of four heavy pairs that freeze shallow shells, that raised the repulsion by up to 4% at 20 to 110 eV, and by up to 16% at a few eV.", "formulas": "ZBL, Kr–C and Molière aren't calculations of this pair. They're the general screened Coulomb formulas that simulators of sputtering and implantation use, with the last two on Firsov's screening length, as in SDTrimSP's manual (Mutzke et al., report IPP 2019-02).", "numerical_checks": "A sample of 89 pairs was searched again, about twice as widely. Atoms with open d shells are the hardest to search, and there is one such atom in 39 of those pairs, and two in 14. Of the sample's 1845 distances, the second search was over 0.05 eV lower at 5 (at worst by 0.08 eV, for Mg–La at 2.2 Å, or 4% of its energy of 2.11 eV), and the first at 4 (at worst by 0.12 eV, for Br–Zr at 2 Å, or 7.1% of its energy of -1.67 eV). At 24 test geometries of 12 pairs, a much finer grid, exact integrals on the same density, and dropping fewer nearly dependent functions each moved r²SCAN's repulsion by at most 0.004 eV, and at most 0.7%.", "lab_check": "This sort of pair hasn't been checked against measurements, which we have only for pairs of noble gases. Pairs of noble gases missed our check against 26 curves of 14 pairs, which were fitted to the scattering of fast beams between 1954 and 1974, and mostly come from one review (Leonas, Sov. Phys. Usp. 15, 266 (1973)). At the middles of those curves, from 0.4 to 78 eV, r²SCAN's closest approach is off by a mean 5.4% (the mark was 5%, the signed mean is +3.7% and the worst 13%), CCSD(T)'s by 5.4% and the ZBL formula's by 9.7%. In its changes between pairs, of a mean 0.61 Å, r²SCAN is off by 21% (the mark was a third), with the right sign in 219 of the 222 over 0.1 Å.", "doubts": ["All the methods lack spin–orbit coupling, which is strong in Tl. In rough tests of six pairs with W, Pt, Pb or Bi (smeared r²SCAN without spin, in the double-zeta basis), it raised the repulsion by 8 to 48% at 2 to 5 eV, and moved it by up to 5% near 35 eV, and by at most 0.6% over 200 eV. So the last few eV are probably too low, and the free atom's spin needn't be the real one's."], "free_atoms_in_r²SCAN": {"Ne": {"spin": 0, "highest_filled_level_eV": -13.97}, "Tl": {"spin": 1, "highest_filled_level_eV": -2.89}}, "energies_eV": [{"distance_Å": 0.25, "r²SCAN": 7794.2, "LDA": 7781.6, "PBE0": 7792.0, "ωB97M-V": 7794.9, "Hartree–Fock": 7800.1, "MP2": 7797.7, "CCSD(T)": 7798.3, "ZBL": 8389.6, "Kr–C": 7799.9, "Molière": 7870.9}, {"distance_Å": 0.3, "r²SCAN": 5010.6, "LDA": 5000.5, "PBE0": 5008.7, "ωB97M-V": 5010.9, "Hartree–Fock": 5014.1, "MP2": 5011.8, "CCSD(T)": 5012.4, "ZBL": 5433.4, "Kr–C": 5047.4, "Molière": 5294.2}, {"distance_Å": 0.35, "r²SCAN": 3382.4, "LDA": 3373.4, "PBE0": 3380.9, "ωB97M-V": 3382.8, "Hartree–Fock": 3385.9, "MP2": 3383.9, "CCSD(T)": 3384.4, "ZBL": 3673.5, "Kr–C": 3403.0, "Molière": 3725.1}, {"distance_Å": 0.4, "r²SCAN": 2373.9, "LDA": 2365.9, "PBE0": 2372.8, "ωB97M-V": 2374.5, "Hartree–Fock": 2377.5, "MP2": 2376.2, "CCSD(T)": 2376.5, "ZBL": 2568.5, "Kr–C": 2367.7, "Molière": 2704.7}, {"distance_Å": 0.45, "r²SCAN": 1708.8, "LDA": 1701.9, "PBE0": 1707.8, "ωB97M-V": 1709.5, "Hartree–Fock": 1711.9, "MP2": 1711.6, "CCSD(T)": 1711.7, "ZBL": 1845.0, "Kr–C": 1689.7, "Molière": 2008.4}, {"distance_Å": 0.5, "r²SCAN": 1250.2, "LDA": 1244.1, "PBE0": 1249.3, "ωB97M-V": 1250.9, "Hartree–Fock": 1252.7, "MP2": 1252.9, "CCSD(T)": 1252.9, "ZBL": 1354.9, "Kr–C": 1231.5, "Molière": 1516.3}, {"distance_Å": 0.6, "r²SCAN": 698.9, "LDA": 693.6, "PBE0": 698.0, "ωB97M-V": 699.2, "Hartree–Fock": 701.5, "MP2": 701.1, "CCSD(T)": 701.1, "ZBL": 769.5, "Kr–C": 688.2, "Molière": 895.0}, {"distance_Å": 0.7, "r²SCAN": 412.1, "LDA": 407.8, "PBE0": 411.4, "ωB97M-V": 412.4, "Hartree–Fock": 414.4, "MP2": 413.9, "CCSD(T)": 413.9, "ZBL": 460.6, "Kr–C": 405.3, "Molière": 545.6}, {"distance_Å": 0.8, "r²SCAN": 254.2, "LDA": 250.8, "PBE0": 253.7, "ωB97M-V": 254.5, "Hartree–Fock": 256.0, "MP2": 255.5, "CCSD(T)": 255.6, "ZBL": 286.5, "Kr–C": 248.1, "Molière": 340.0}, {"distance_Å": 0.9, "r²SCAN": 162.4, "LDA": 159.8, "PBE0": 162.1, "ωB97M-V": 162.8, "Hartree–Fock": 163.9, "MP2": 163.6, "CCSD(T)": 163.7, "ZBL": 183.7, "Kr–C": 156.4, "Molière": 215.3}, {"distance_Å": 1.0, "r²SCAN": 105.4, "LDA": 103.2, "PBE0": 105.2, "ωB97M-V": 105.9, "Hartree–Fock": 106.7, "MP2": 106.2, "CCSD(T)": 106.4, "ZBL": 120.7, "Kr–C": 100.8, "Molière": 138.1}, {"distance_Å": 1.1, "r²SCAN": 68.97, "LDA": 67.06, "PBE0": 68.93, "ωB97M-V": 69.32, "Hartree–Fock": 69.87, "MP2": 69.59, "CCSD(T)": 69.77, "ZBL": 81.0, "Kr–C": 66.01, "Molière": 89.48}, {"distance_Å": 1.2, "r²SCAN": 44.61, "LDA": 42.98, "PBE0": 44.5, "ωB97M-V": 44.74, "Hartree–Fock": 45.66, "MP2": 44.85, "CCSD(T)": 44.98, "ZBL": 55.38, "Kr–C": 43.8, "Molière": 58.46}, {"distance_Å": 1.3, "r²SCAN": 28.88, "LDA": 27.63, "PBE0": 28.86, "ωB97M-V": 29.01, "Hartree–Fock": 29.66, "MP2": 29.04, "CCSD(T)": 29.12, "ZBL": 38.5, "Kr–C": 29.36, "Molière": 38.46}, {"distance_Å": 1.4, "r²SCAN": 18.83, "LDA": 17.85, "PBE0": 18.86, "ωB97M-V": 18.96, "Hartree–Fock": 19.44, "MP2": 18.96, "CCSD(T)": 19.01, "ZBL": 27.19, "Kr–C": 19.83, "Molière": 25.45}, {"distance_Å": 1.5, "r²SCAN": 12.38, "LDA": 11.59, "PBE0": 12.45, "ωB97M-V": 12.51, "Hartree–Fock": 12.9, "MP2": 12.5, "CCSD(T)": 12.53, "ZBL": 19.47, "Kr–C": 13.49, "Molière": 16.93}, {"distance_Å": 1.6, "r²SCAN": 8.198, "LDA": 7.553, "PBE0": 8.298, "ωB97M-V": 8.324, "Hartree–Fock": 8.68, "MP2": 8.326, "CCSD(T)": 8.347, "ZBL": 14.12, "Kr–C": 9.221, "Molière": 11.31}, {"distance_Å": 1.8, "r²SCAN": 3.663, "LDA": 3.216, "PBE0": 3.782, "ωB97M-V": 3.774, "Hartree–Fock": 4.094, "MP2": 3.794, "CCSD(T)": 3.812, "ZBL": 7.694, "Kr–C": 4.366, "Molière": 5.109}, {"distance_Å": 2.0, "r²SCAN": 1.654, "LDA": 1.337, "PBE0": 1.765, "ωB97M-V": 1.742, "Hartree–Fock": 2.025, "MP2": 1.772, "CCSD(T)": 1.79, "ZBL": 4.36, "Kr–C": 2.096, "Molière": 2.336}, {"distance_Å": 2.2, "r²SCAN": 0.737, "LDA": 0.513, "PBE0": 0.831, "ωB97M-V": 0.803, "Hartree–Fock": 1.037, "MP2": 0.832, "CCSD(T)": 0.85, "ZBL": 2.549, "Kr–C": 1.017, "Molière": 1.079}, {"distance_Å": 2.4, "r²SCAN": 0.314, "LDA": 0.157, "PBE0": 0.387, "ωB97M-V": 0.361, "Hartree–Fock": 0.542, "MP2": 0.384, "CCSD(T)": 0.4, "ZBL": 1.528, "Kr–C": 0.497, "Molière": 0.502}, {"distance_Å": 2.6, "r²SCAN": 0.12, "LDA": 0.012, "PBE0": 0.175, "ωB97M-V": 0.152, "Hartree–Fock": 0.287, "MP2": 0.169, "CCSD(T)": 0.181, "ZBL": 0.934, "Kr–C": 0.245, "Molière": 0.236}, {"distance_Å": 2.8, "r²SCAN": 0.035, "LDA": -0.039, "PBE0": 0.074, "ωB97M-V": 0.056, "Hartree–Fock": 0.152, "MP2": 0.067, "CCSD(T)": 0.075, "ZBL": 0.579, "Kr–C": 0.122, "Molière": 0.111}, {"distance_Å": 3.0, "r²SCAN": -0.001, "LDA": -0.05, "PBE0": 0.027, "ωB97M-V": 0.013, "Hartree–Fock": 0.081, "MP2": 0.02, "CCSD(T)": 0.025, "ZBL": 0.364, "Kr–C": 0.061, "Molière": 0.053}], "closest_approach": {"about": "The turning point of a head-on collision with that energy in the centre-of-mass frame, by interpolating each method's energies.", "values": [{"energy_eV": 1, "distance_Å": {"r²SCAN": 2.125, "LDA": 2.063, "PBE0": 2.151, "ωB97M-V": 2.144, "Hartree–Fock": 2.211, "MP2": 2.152, "CCSD(T)": 2.156, "ZBL": 2.572, "Kr–C": 2.205, "Molière": 2.22}, "formulas'_errors_in_%_of_r²SCAN's_distance": {"ZBL": 21.0, "Kr–C": 3.7, "Molière": 4.4}, "of_the_methods_but_Hartree–Fock": {"spread_in_%_of_r²SCAN's_distance": 4.4, "against_ZBL": "all stop the atoms closer together"}}, {"energy_eV": 3, "distance_Å": {"r²SCAN": 1.85, "LDA": 1.816, "PBE0": 1.86, "ωB97M-V": 1.859, "Hartree–Fock": 1.887, "MP2": 1.861, "CCSD(T)": 1.863, "ZBL": 2.138, "Kr–C": 1.902, "Molière": 1.936}, "formulas'_errors_in_%_of_r²SCAN's_distance": {"ZBL": 15.6, "Kr–C": 2.8, "Molière": 4.6}, "of_the_methods_but_Hartree–Fock": {"spread_in_%_of_r²SCAN's_distance": 2.5, "against_ZBL": "all stop the atoms closer together"}}, {"energy_eV": 10, "distance_Å": {"r²SCAN": 1.552, "LDA": 1.534, "PBE0": 1.554, "ωB97M-V": 1.555, "Hartree–Fock": 1.564, "MP2": 1.555, "CCSD(T)": 1.555, "ZBL": 1.712, "Kr–C": 1.579, "Molière": 1.631}, "formulas'_errors_in_%_of_r²SCAN's_distance": {"ZBL": 10.3, "Kr–C": 1.7, "Molière": 5.1}, "of_the_methods_but_Hartree–Fock": {"spread_in_%_of_r²SCAN's_distance": 1.3, "against_ZBL": "all stop the atoms closer together"}}, {"energy_eV": 30, "distance_Å": {"r²SCAN": 1.291, "LDA": 1.281, "PBE0": 1.291, "ωB97M-V": 1.292, "Hartree–Fock": 1.297, "MP2": 1.292, "CCSD(T)": 1.293, "ZBL": 1.371, "Kr–C": 1.295, "Molière": 1.36}, "formulas'_errors_in_%_of_r²SCAN's_distance": {"ZBL": 6.2, "Kr–C": 0.3, "Molière": 5.3}, "of_the_methods_but_Hartree–Fock": {"spread_in_%_of_r²SCAN's_distance": 0.9, "against_ZBL": "all stop the atoms closer together"}}, {"energy_eV": 100, "distance_Å": {"r²SCAN": 1.012, "LDA": 1.007, "PBE0": 1.012, "ωB97M-V": 1.013, "Hartree–Fock": 1.015, "MP2": 1.014, "CCSD(T)": 1.015, "ZBL": 1.047, "Kr–C": 1.002, "Molière": 1.074}, "formulas'_errors_in_%_of_r²SCAN's_distance": {"ZBL": 3.4, "Kr–C": -1.0, "Molière": 6.1}, "of_the_methods_but_Hartree–Fock": {"spread_in_%_of_r²SCAN's_distance": 0.7, "against_ZBL": "all stop the atoms closer together"}}, {"energy_eV": 300, "distance_Å": {"r²SCAN": 0.765, "LDA": 0.762, "PBE0": 0.764, "ωB97M-V": 0.765, "Hartree–Fock": 0.766, "MP2": 0.766, "CCSD(T)": 0.766, "ZBL": 0.79, "Kr–C": 0.76, "Molière": 0.827}, "formulas'_errors_in_%_of_r²SCAN's_distance": {"ZBL": 3.3, "Kr–C": -0.6, "Molière": 8.1}, "of_the_methods_but_Hartree–Fock": {"spread_in_%_of_r²SCAN's_distance": 0.5, "against_ZBL": "all stop the atoms closer together"}}, {"energy_eV": 1000, "distance_Å": {"r²SCAN": 0.537, "LDA": 0.536, "PBE0": 0.537, "ωB97M-V": 0.537, "Hartree–Fock": 0.538, "MP2": 0.538, "CCSD(T)": 0.538, "ZBL": 0.552, "Kr–C": 0.535, "Molière": 0.578}, "formulas'_errors_in_%_of_r²SCAN's_distance": {"ZBL": 2.8, "Kr–C": -0.5, "Molière": 7.7}, "of_the_methods_but_Hartree–Fock": {"spread_in_%_of_r²SCAN's_distance": 0.3, "against_ZBL": "all stop the atoms closer together"}}, {"energy_eV": 3000, "distance_Å": {"r²SCAN": 0.3664, "LDA": 0.366, "PBE0": 0.3664, "ωB97M-V": 0.3665, "Hartree–Fock": 0.3666, "MP2": 0.3665, "CCSD(T)": 0.3665, "ZBL": 0.3778, "Kr–C": 0.3669, "Molière": 0.3834}, "formulas'_errors_in_%_of_r²SCAN's_distance": {"ZBL": 3.1, "Kr–C": 0.1, "Molière": 4.6}, "of_the_methods_but_Hartree–Fock": {"spread_in_%_of_r²SCAN's_distance": 0.1, "against_ZBL": "all stop the atoms closer together"}}]}, "momentum_transfer_cross_section": {"about": "The classical scattering integral of 1 − cos θ over the impact area, at that energy in the centre-of-mass frame, by our own quadrature. A calculated curve counts only where it's positive, so the pair's attraction is left out. The nuclear stopping is the energy that the moving atom loses to one at rest, integrated over the impact area, and so is that area times half its loss in a head-on collision. It's for the elements' mean masses, and leaves out electronic stopping.", "values": [{"energy_eV": 100, "area_Å²": {"r²SCAN": 3.76, "LDA": 3.72, "PBE0": 3.76, "ωB97M-V": 3.77, "Hartree–Fock": 3.78, "MP2": 3.77, "CCSD(T)": 3.78, "ZBL": 4.06, "Kr–C": 3.7, "Molière": 4.2}, "formulas'_errors_in_%_of_r²SCAN's_area": {"ZBL": 7.8, "Kr–C": -1.6, "Molière": 11.5}, "nuclear_stopping": {"Ne on Tl": {"energy_in_the_laboratory_eV": 110, "eV_Å²": {"r²SCAN": 67.7, "ZBL": 73.0}}, "Tl on Ne": {"energy_in_the_laboratory_eV": 1113, "eV_Å²": {"r²SCAN": 685.0, "ZBL": 739.0}}}}, {"energy_eV": 300, "area_Å²": {"r²SCAN": 2.25, "LDA": 2.23, "PBE0": 2.24, "ωB97M-V": 2.25, "Hartree–Fock": 2.26, "MP2": 2.25, "CCSD(T)": 2.26, "ZBL": 2.38, "Kr–C": 2.21, "Molière": 2.59}, "formulas'_errors_in_%_of_r²SCAN's_area": {"ZBL": 6.0, "Kr–C": -1.9, "Molière": 15.0}, "nuclear_stopping": {"Ne on Tl": {"energy_in_the_laboratory_eV": 330, "eV_Å²": {"r²SCAN": 121.0, "ZBL": 129.0}}, "Tl on Ne": {"energy_in_the_laboratory_eV": 3338, "eV_Å²": {"r²SCAN": 1230.0, "ZBL": 1300.0}}}}, {"energy_eV": 1000, "area_Å²": {"r²SCAN": 1.15, "LDA": 1.14, "PBE0": 1.15, "ωB97M-V": 1.15, "Hartree–Fock": 1.15, "MP2": 1.15, "CCSD(T)": 1.15, "ZBL": 1.22, "Kr–C": 1.14, "Molière": 1.35}, "formulas'_errors_in_%_of_r²SCAN's_area": {"ZBL": 6.0, "Kr–C": -1.0, "Molière": 17.2}, "nuclear_stopping": {"Ne on Tl": {"energy_in_the_laboratory_eV": 1099, "eV_Å²": {"r²SCAN": 206.0, "ZBL": 219.0}}, "Tl on Ne": {"energy_in_the_laboratory_eV": 11128, "eV_Å²": {"r²SCAN": 2090.0, "ZBL": 2210.0}}}}, {"energy_eV": 3000, "area_Å²": {"r²SCAN": 0.565, "LDA": 0.564, "PBE0": 0.565, "ωB97M-V": 0.565, "Hartree–Fock": 0.566, "MP2": 0.566, "CCSD(T)": 0.566, "ZBL": 0.597, "Kr–C": 0.562, "Molière": 0.639}, "formulas'_errors_in_%_of_r²SCAN's_area": {"ZBL": 5.6, "Kr–C": -0.6, "Molière": 13.0}, "nuclear_stopping": {"Ne on Tl": {"energy_in_the_laboratory_eV": 3296, "eV_Å²": {"r²SCAN": 305.0, "ZBL": 322.0}}, "Tl on Ne": {"energy_in_the_laboratory_eV": 33384, "eV_Å²": {"r²SCAN": 3090.0, "ZBL": 3260.0}}}}]}, "electronic_states": {"about": "In r²SCAN. The screening is the energy as a share of the bare nuclei's repulsion. The spin is the excess of electrons with one spin over those with the other, or 2S. Where S² is well over S(S + 1), the determinant mixes several spin states, and its spin needn't be the true ground state's. Other methods' spins are given where their lowest configuration's differs. A dipole is positive if the second atom's end is. The next configuration's energy is over the lowest's, and is given only where one that was run lies within 1 eV. It has to differ in its numbers of σ, π, δ or φ electrons, or of doubly filled orbitals.", "values": [{"distance_Å": 0.25, "screening": 0.167, "electrons": "33 σ, 38 π, 16 δ, 4 φ", "spin": 3, "S²": 3.76, "highest_filled_level_eV": -2.64, "dipole_D": -3.52, "starts_tried": 15}, {"distance_Å": 0.3, "screening": 0.129, "electrons": "33 σ, 38 π, 16 δ, 4 φ", "spin": 3, "S²": 3.76, "highest_filled_level_eV": -2.48, "dipole_D": -2.12, "next_configuration_eV": 0.26, "starts_tried": 16}, {"distance_Å": 0.35, "screening": 0.101, "electrons": "33 σ, 38 π, 16 δ, 4 φ", "spin": 3, "S²": 3.76, "highest_filled_level_eV": -3.44, "dipole_D": -0.47, "next_configuration_eV": 0.49, "starts_tried": 12}, {"distance_Å": 0.4, "screening": 0.0814, "electrons": "33 σ, 38 π, 16 δ, 4 φ", "spin": 3, "S²": 3.76, "highest_filled_level_eV": -4.87, "dipole_D": -0.7, "starts_tried": 11}, {"distance_Å": 0.45, "screening": 0.0659, "electrons": "33 σ, 38 π, 16 δ, 4 φ", "spin": 3, "S²": 3.76, "highest_filled_level_eV": -5.34, "dipole_D": 0.19, "starts_tried": 11}, {"distance_Å": 0.5, "screening": 0.0536, "electrons": "33 σ, 38 π, 16 δ, 4 φ", "spin": 3, "S²": 3.76, "highest_filled_level_eV": -5.35, "dipole_D": 1.37, "starts_tried": 11}, {"distance_Å": 0.6, "screening": 0.036, "electrons": "32 σ, 39 π, 16 δ, 4 φ", "spin": 1, "S²": 0.75, "highest_filled_level_eV": -4.39, "dipole_D": -1.35, "next_configuration_eV": 0.95, "starts_tried": 11}, {"distance_Å": 0.7, "screening": 0.0247, "electrons": "32 σ, 39 π, 16 δ, 4 φ", "spin": 1, "S²": 0.76, "highest_filled_level_eV": -4.03, "dipole_D": -1.09, "spin_in_other_methods": {"Hartree–Fock": 3}, "next_configuration_eV": 0.57, "starts_tried": 9}, {"distance_Å": 0.8, "screening": 0.0174, "electrons": "32 σ, 39 π, 16 δ, 4 φ", "spin": 1, "S²": 0.76, "highest_filled_level_eV": -3.63, "dipole_D": -0.63, "spin_in_other_methods": {"Hartree–Fock": 3}, "next_configuration_eV": 0.37, "starts_tried": 9}, {"distance_Å": 0.9, "screening": 0.0125, "electrons": "33 σ, 38 π, 16 δ, 4 φ", "spin": 3, "S²": 3.76, "highest_filled_level_eV": -3.51, "dipole_D": -2.04, "spin_in_other_methods": {"LDA": 1, "ωB97M-V": 1, "CCSD(T)": 1}, "next_configuration_eV": 0.16, "starts_tried": 13}, {"distance_Å": 1.0, "screening": 0.00903, "electrons": "33 σ, 38 π, 16 δ, 4 φ", "spin": 3, "S²": 3.76, "highest_filled_level_eV": -4.16, "dipole_D": -4.35, "starts_tried": 13}, {"distance_Å": 1.1, "screening": 0.0065, "electrons": "33 σ, 38 π, 16 δ, 4 φ", "spin": 3, "S²": 3.76, "highest_filled_level_eV": -3.81, "dipole_D": -3.59, "spin_in_other_methods": {"LDA": 1, "ωB97M-V": 1, "MP2": 1, "CCSD(T)": 1}, "next_configuration_eV": 0.24, "starts_tried": 14}, {"distance_Å": 1.2, "screening": 0.00459, "electrons": "34 σ, 37 π, 16 δ, 4 φ", "spin": 1, "S²": 0.76, "highest_filled_level_eV": -3.23, "dipole_D": -4.92, "starts_tried": 12}, {"distance_Å": 1.3, "screening": 0.00322, "electrons": "34 σ, 37 π, 16 δ, 4 φ", "spin": 1, "S²": 0.76, "highest_filled_level_eV": -2.96, "dipole_D": -4.3, "starts_tried": 9}, {"distance_Å": 1.4, "screening": 0.00226, "electrons": "34 σ, 37 π, 16 δ, 4 φ", "spin": 1, "S²": 0.76, "highest_filled_level_eV": -2.81, "dipole_D": -3.8, "starts_tried": 6}, {"distance_Å": 1.5, "screening": 0.00159, "electrons": "34 σ, 37 π, 16 δ, 4 φ", "spin": 1, "S²": 0.76, "highest_filled_level_eV": -2.73, "dipole_D": -3.38, "starts_tried": 6}, {"distance_Å": 1.6, "screening": 0.00112, "electrons": "34 σ, 37 π, 16 δ, 4 φ", "spin": 1, "S²": 0.75, "highest_filled_level_eV": -2.69, "dipole_D": -2.99, "starts_tried": 6}, {"distance_Å": 1.8, "screening": 0.000565, "electrons": "34 σ, 37 π, 16 δ, 4 φ", "spin": 1, "S²": 0.75, "highest_filled_level_eV": -2.68, "dipole_D": -2.29, "starts_tried": 6}, {"distance_Å": 2.0, "screening": 0.000284, "electrons": "34 σ, 37 π, 16 δ, 4 φ", "spin": 1, "S²": 0.75, "highest_filled_level_eV": -2.71, "dipole_D": -1.68, "starts_tried": 6}, {"distance_Å": 2.2, "screening": 0.000139, "electrons": "34 σ, 37 π, 16 δ, 4 φ", "spin": 1, "S²": 0.75, "highest_filled_level_eV": -2.75, "dipole_D": -1.19, "next_configuration_eV": 0.94, "starts_tried": 6}, {"distance_Å": 2.4, "screening": 6.46e-05, "electrons": "34 σ, 37 π, 16 δ, 4 φ", "spin": 1, "S²": 0.75, "highest_filled_level_eV": -2.79, "dipole_D": -0.81, "next_configuration_eV": 0.7, "starts_tried": 6}, {"distance_Å": 2.6, "screening": 2.68e-05, "electrons": "34 σ, 37 π, 16 δ, 4 φ", "spin": 1, "S²": 0.75, "highest_filled_level_eV": -2.82, "dipole_D": -0.54, "next_configuration_eV": 0.5, "starts_tried": 6}, {"distance_Å": 2.8, "screening": 8.3e-06, "electrons": "34 σ, 37 π, 16 δ, 4 φ", "spin": 1, "S²": 0.75, "highest_filled_level_eV": -2.85, "dipole_D": -0.35, "next_configuration_eV": 0.35, "starts_tried": 6}, {"distance_Å": 3.0, "screening": -1.57e-07, "electrons": "34 σ, 37 π, 16 δ, 4 φ", "spin": 1, "S²": 0.75, "highest_filled_level_eV": -2.87, "dipole_D": -0.23, "next_configuration_eV": 0.24, "starts_tried": 6}]}, "convergence_with_the_basis": [{"distance_Å": 0.35, "r²SCAN_eV": {"double_zeta": 3411.6, "triple_zeta": 3382.4, "quadruple_zeta": 3379.2}, "triple_over_quadruple_in_%": 0.1}, {"distance_Å": 0.8, "r²SCAN_eV": {"double_zeta": 258.0, "triple_zeta": 254.2, "quadruple_zeta": 253.5}, "triple_over_quadruple_in_%": 0.3}, {"distance_Å": 1.3, "r²SCAN_eV": {"double_zeta": 29.23, "triple_zeta": 28.88, "quadruple_zeta": 28.85}, "triple_over_quadruple_in_%": 0.1}, {"distance_Å": 1.8, "r²SCAN_eV": {"double_zeta": 3.718, "triple_zeta": 3.663, "quadruple_zeta": 3.656}, "triple_over_quadruple_in_%": 0.2}], "against_VASP": {"about": "How close VASP's PAW files can come. These are other runs than those above: r²SCAN without spin and with Fermi smearing of 0.3 eV, for the pair and its atoms, so that both codes treat spin and occupations alike. The values are free energies. VASP had its PBE-made files, a cubic box of 11 Å and the stated cutoff. Its error is against PySCF with all electrons, and includes those of its frozen cores, its overlapping spheres, its cutoff and its box, and that of PySCF's basis. The box's reached 3.5% in tests with Cs, at 3 eV. VASP's error is given as a percentage only where the all-electron repulsion is over 3 eV. A null is a run that didn't converge or finish, as VASP's may not where its spheres overlap far.", "values": [{"distance_Å": 0.9, "all_electrons_eV": 162.6, "VASP_eV": {"Ne and Tl at 400 eV": 51.54, "Ne and Tl_d at 400 eV": 118.6, "Ne_GW and Tl_sv_GW at 900 eV": 193.9}, "error_in_%": {"Ne and Tl at 400 eV": -68.3, "Ne and Tl_d at 400 eV": -27.0, "Ne_GW and Tl_sv_GW at 900 eV": 19.2}}, {"distance_Å": 1.0, "all_electrons_eV": 106.2, "VASP_eV": {"Ne and Tl at 400 eV": 35.6, "Ne and Tl_d at 400 eV": 76.72, "Ne_GW and Tl_sv_GW at 900 eV": 117.6}, "error_in_%": {"Ne and Tl at 400 eV": -66.5, "Ne and Tl_d at 400 eV": -27.8, "Ne_GW and Tl_sv_GW at 900 eV": 10.7}}, {"distance_Å": 1.1, "all_electrons_eV": 69.18, "VASP_eV": {"Ne and Tl at 400 eV": 25.99, "Ne and Tl_d at 400 eV": 51.55, "Ne_GW and Tl_sv_GW at 900 eV": 72.98}, "error_in_%": {"Ne and Tl at 400 eV": -62.4, "Ne and Tl_d at 400 eV": -25.5, "Ne_GW and Tl_sv_GW at 900 eV": 5.5}}, {"distance_Å": 1.2, "all_electrons_eV": 44.69, "VASP_eV": {"Ne and Tl at 400 eV": 20.29, "Ne and Tl_d at 400 eV": 35.85, "Ne_GW and Tl_sv_GW at 900 eV": 46.16}, "error_in_%": {"Ne and Tl at 400 eV": -54.6, "Ne and Tl_d at 400 eV": -19.8, "Ne_GW and Tl_sv_GW at 900 eV": 3.3}}, {"distance_Å": 1.3, "all_electrons_eV": 28.95, "VASP_eV": {"Ne and Tl at 400 eV": 16.64, "Ne and Tl_d at 400 eV": 25.35, "Ne_GW and Tl_sv_GW at 900 eV": 29.57}, "error_in_%": {"Ne and Tl at 400 eV": -42.5, "Ne and Tl_d at 400 eV": -12.4, "Ne_GW and Tl_sv_GW at 900 eV": 2.1}}, {"distance_Å": 1.4, "all_electrons_eV": 18.89, "VASP_eV": {"Ne and Tl at 400 eV": 13.83, "Ne and Tl_d at 400 eV": 17.86, "Ne_GW and Tl_sv_GW at 900 eV": 19.17}, "error_in_%": {"Ne and Tl at 400 eV": -26.8, "Ne and Tl_d at 400 eV": -5.5, "Ne_GW and Tl_sv_GW at 900 eV": 1.5}}, {"distance_Å": 1.5, "all_electrons_eV": 12.44, "VASP_eV": {"Ne and Tl at 400 eV": 11.28, "Ne and Tl_d at 400 eV": 12.38, "Ne_GW and Tl_sv_GW at 900 eV": 12.61}, "error_in_%": {"Ne and Tl at 400 eV": -9.3, "Ne and Tl_d at 400 eV": -0.5, "Ne_GW and Tl_sv_GW at 900 eV": 1.4}}, {"distance_Å": 1.6, "all_electrons_eV": 8.264, "VASP_eV": {"Ne and Tl at 400 eV": 8.832, "Ne and Tl_d at 400 eV": 8.432, "Ne_GW and Tl_sv_GW at 900 eV": 8.384}, "error_in_%": {"Ne and Tl at 400 eV": 6.9, "Ne and Tl_d at 400 eV": 2.0, "Ne_GW and Tl_sv_GW at 900 eV": 1.4}}, {"distance_Å": 1.8, "all_electrons_eV": 3.735, "VASP_eV": {"Ne and Tl at 400 eV": 4.557, "Ne and Tl_d at 400 eV": 3.833, "Ne_GW and Tl_sv_GW at 900 eV": 3.78}, "error_in_%": {"Ne and Tl at 400 eV": 22.0, "Ne and Tl_d at 400 eV": 2.6, "Ne_GW and Tl_sv_GW at 900 eV": 1.2}}, {"distance_Å": 2.0, "all_electrons_eV": 1.729, "VASP_eV": {"Ne and Tl at 400 eV": 1.9, "Ne and Tl_d at 400 eV": 1.767, "Ne_GW and Tl_sv_GW at 900 eV": 1.74}}, {"distance_Å": 2.2, "all_electrons_eV": 0.814, "VASP_eV": {"Ne and Tl at 400 eV": 0.744, "Ne and Tl_d at 400 eV": 0.829, "Ne_GW and Tl_sv_GW at 900 eV": 0.815}}]}, "run_times": ["a free atom's levels in PySCF, in r²SCAN and then Hartree–Fock, to choose its frozen core, 2 runs (1 atoms): 2 to 9 s each on 16 vCPUs (AMD EPYC).", "all-electron runs of a free atom in PySCF: a search of its configurations in r²SCAN, and then LDA, PBE0, ωB97M-V, Hartree–Fock, MP2 and CCSD(T), 2 runs (1 atoms): 15 to 54 s each on 16 vCPUs (AMD EPYC).", "all-electron runs of the pair at each distance in PySCF: a search of its configurations in r²SCAN, and then LDA, PBE0, ωB97M-V, Hartree–Fock, MP2 and CCSD(T) (2 atoms): 3,176 s on 32 vCPUs (Intel Xeon).", "a search of the pair's configurations, in all-electron Hartree–Fock in PySCF (2 atoms): 655 s on 16 vCPUs (AMD EPYC).", "all-electron r²SCAN single points without spin in PySCF, of the pair and its atoms (2 atoms): 125 s on 16 vCPUs (AMD EPYC)."]}